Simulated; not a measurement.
{"series": "Core levels of the products of the adsorption of MoO2Cl2 on wurtzite ZnO(10-10)", "what_changes": "how the surface is ended", "about": "These values are gathered from the members' own records, and the series may have further members that aren't given here. A pair of members is compared in the methods that have both. The methods disagree on it if two put it in opposite orders, each by more than any stated margin, and it's otherwise too close to tell if one is within that margin. Signs are counted likewise. A percentage is null where the mean size is within the margin. Agreement between methods doesn't show that they're right.", "quantities": [{"quantity": "Mo 3d5/2 binding energy from the clean face's vacuum level, in eV", "methods_and_checks": ["Plane-wave PAW DFT in VASP 6.6.1, as the difference of total energies with and without a core hole, corrected on a surface for the hole's periodic images. Each functional takes the same structure, which r²SCAN+rVV10 in our DFT code relaxed, mostly from a learned potential's proposal. Each element's binding energies are tied to one measured line, so the functionals' agreement on their size shows little, and it's their changes between members that test them. The runs have a frozen core, and on our test molecules r²SCAN's 2p shifts of Al, Si, P and S were on average 6 to 7% larger than all-electron PySCF's, by up to 0.6 eV, and some metals' were off by as large a share or more. A small shift whose initial- and final-state parts nearly cancel can be off by a larger one. A member with unlike atoms of an element gives the sort that its note names. Unless the quantity names an element, that atom can be of another element from one member to the next, as the one that binds comes first. Outside metals each face has its own zero, its vacuum level, so a change of binding energy between faces includes that of their potentials, and spectra wouldn't show it as it stands. Members can differ in their site and coverage, and their own records have the known errors."], "members": [{"member": "bare wurtzite ZnO(10-10)", "note": "3d5/2 of Mo in ClMoO2, bonded to 2 O and Cl, and to 2 O of the surface; its own record has a doubt; its sort is unchecked against measurements. Its energy was slow to settle, probably as electrons drifted into a level that the hole pulls down, so every functional's value may include some or all of that transfer.", "r²SCAN": 237.18, "HSE06": 238.08, "PBEsol": 236.68}, {"member": "fluorinated wurtzite ZnO(10-10), with 11.9 F per nm²", "note": "3d5/2 of Mo in ClMoO2, bonded to 2 O and Cl, and to O and F of the surface; its own record has a doubt; its sort is unchecked against measurements. Its energy was slow to settle, probably as electrons drifted into a level that the hole pulls down, so every functional's value may include some or all of that transfer.", "HSE06": 240.26, "PBEsol": 238.62}, {"member": "hydroxylated wurtzite ZnO(10-10), with 3.0 terminal OH, 3.0 bridging OH and 3.0 H₂O per nm²", "note": "3d5/2 of Mo in ClMoO2, bonded to 2 O and Cl, and to O of the surface; its own record has a doubt; its sort is unchecked against measurements. Its energy was slow to settle, probably as electrons drifted into a level that the hole pulls down, so every functional's value may include some or all of that transfer.", "r²SCAN": 237.23, "HSE06": 238.17, "PBEsol": 236.73}]}, {"quantity": "shift from free MoO2Cl2's Mo bonded to 2 O and 2 Cl, in eV", "methods_and_checks": ["Plane-wave PAW DFT in VASP 6.6.1, as the difference of total energies with and without a core hole, corrected on a surface for the hole's periodic images. Each functional takes the same structure, which r²SCAN+rVV10 in our DFT code relaxed, mostly from a learned potential's proposal. Each element's binding energies are tied to one measured line, so the functionals' agreement on their size shows little, and it's their changes between members that test them. The runs have a frozen core, and on our test molecules r²SCAN's 2p shifts of Al, Si, P and S were on average 6 to 7% larger than all-electron PySCF's, by up to 0.6 eV, and some metals' were off by as large a share or more. A small shift whose initial- and final-state parts nearly cancel can be off by a larger one. A member with unlike atoms of an element gives the sort that its note names. Unless the quantity names an element, that atom can be of another element from one member to the next, as the one that binds comes first. Outside metals each face has its own zero, its vacuum level, so a change of binding energy between faces includes that of their potentials, and spectra wouldn't show it as it stands. Members can differ in their site and coverage, and their own records have the known errors."], "members": [{"member": "bare wurtzite ZnO(10-10)", "note": "3d5/2 of Mo in ClMoO2, bonded to 2 O and Cl, and to 2 O of the surface; counted from free MoO2Cl2's Mo bonded to 2 O and 2 Cl; its own record has a doubt; its sort is unchecked against measurements. Its energy was slow to settle, probably as electrons drifted into a level that the hole pulls down, so every functional's value may include some or all of that transfer.", "r²SCAN": -2.44, "HSE06": -2.19, "PBEsol": -2.46}, {"member": "fluorinated wurtzite ZnO(10-10), with 11.9 F per nm²", "note": "3d5/2 of Mo in ClMoO2, bonded to 2 O and Cl, and to O and F of the surface; counted from free MoO2Cl2's Mo bonded to 2 O and 2 Cl; its own record has a doubt; its sort is unchecked against measurements. Its energy was slow to settle, probably as electrons drifted into a level that the hole pulls down, so every functional's value may include some or all of that transfer.", "HSE06": -0.02, "PBEsol": -0.52}, {"member": "hydroxylated wurtzite ZnO(10-10), with 3.0 terminal OH, 3.0 bridging OH and 3.0 H₂O per nm²", "note": "3d5/2 of Mo in ClMoO2, bonded to 2 O and Cl, and to O of the surface; counted from free MoO2Cl2's Mo bonded to 2 O and 2 Cl; its own record has a doubt; its sort is unchecked against measurements. Its energy was slow to settle, probably as electrons drifted into a level that the hole pulls down, so every functional's value may include some or all of that transfer.", "r²SCAN": -2.39, "HSE06": -2.1, "PBEsol": -2.41}]}, {"quantity": "Cl 2p3/2 binding energy from the clean face's vacuum level, in eV", "methods_and_checks": ["Plane-wave PAW DFT in VASP 6.6.1, as the difference of total energies with and without a core hole, corrected on a surface for the hole's periodic images. Each functional takes the same structure, which r²SCAN+rVV10 in our DFT code relaxed, mostly from a learned potential's proposal. Each element's binding energies are tied to one measured line, so the functionals' agreement on their size shows little, and it's their changes between members that test them. The runs have a frozen core, and on our test molecules r²SCAN's 2p shifts of Al, Si, P and S were on average 6 to 7% larger than all-electron PySCF's, by up to 0.6 eV, and some metals' were off by as large a share or more. A small shift whose initial- and final-state parts nearly cancel can be off by a larger one. A member with unlike atoms of an element gives the sort that its note names. Unless the quantity names an element, that atom can be of another element from one member to the next, as the one that binds comes first. Outside metals each face has its own zero, its vacuum level, so a change of binding energy between faces includes that of their potentials, and spectra wouldn't show it as it stands. Members can differ in their site and coverage, and their own records have the known errors."], "members": [{"member": "bare wurtzite ZnO(10-10)", "note": "2p3/2 of Cl, bonded to 2 Zn of the surface; its sort is unchecked against measurements", "r²SCAN": 203.62, "HSE06": 203.61, "PBEsol": 203.65}, {"member": "fluorinated wurtzite ZnO(10-10), with 11.9 F per nm²", "note": "2p3/2 of Cl, bonded to 3 Zn of the surface; its sort is unchecked against measurements", "r²SCAN": 205.97, "HSE06": 206.11, "PBEsol": 205.83}, {"member": "hydroxylated wurtzite ZnO(10-10), with 3.0 terminal OH, 3.0 bridging OH and 3.0 H₂O per nm²", "note": "2p3/2 of Cl, bonded to Zn of the surface; its sort is unchecked against measurements", "r²SCAN": 203.35, "HSE06": 203.41, "PBEsol": 203.31}], "agreement": {"margin": 0.1, "all methods": {"on_each_member's_sign": {"agree": 3, "disagree": 0}, "on_each_pair's_order": {"agree": 3, "disagree": 0}}, "HSE06 against r²SCAN": {"on_each_member's_sign": {"agree": 3, "disagree": 0}, "on_each_pair's_order": {"agree": 3, "disagree": 0}, "mean_difference": 0.0633, "mean_absolute_difference_as_percent_of_the_mean_size": 0.0, "mean_absolute_difference_in_changes_between_members_as_percent_of_their_mean_size": 5.7}, "PBEsol against r²SCAN": {"on_each_member's_sign": {"agree": 3, "disagree": 0}, "on_each_pair's_order": {"agree": 3, "disagree": 0}, "mean_difference": -0.05, "mean_absolute_difference_as_percent_of_the_mean_size": 0.0, "mean_absolute_difference_in_changes_between_members_as_percent_of_their_mean_size": 6.5}}}, {"quantity": "shift from free MoO2Cl2's Cl bonded to Mo, in eV", "methods_and_checks": ["Plane-wave PAW DFT in VASP 6.6.1, as the difference of total energies with and without a core hole, corrected on a surface for the hole's periodic images. Each functional takes the same structure, which r²SCAN+rVV10 in our DFT code relaxed, mostly from a learned potential's proposal. Each element's binding energies are tied to one measured line, so the functionals' agreement on their size shows little, and it's their changes between members that test them. The runs have a frozen core, and on our test molecules r²SCAN's 2p shifts of Al, Si, P and S were on average 6 to 7% larger than all-electron PySCF's, by up to 0.6 eV, and some metals' were off by as large a share or more. A small shift whose initial- and final-state parts nearly cancel can be off by a larger one. A member with unlike atoms of an element gives the sort that its note names. Unless the quantity names an element, that atom can be of another element from one member to the next, as the one that binds comes first. Outside metals each face has its own zero, its vacuum level, so a change of binding energy between faces includes that of their potentials, and spectra wouldn't show it as it stands. Members can differ in their site and coverage, and their own records have the known errors."], "members": [{"member": "bare wurtzite ZnO(10-10)", "note": "2p3/2 of Cl, bonded to 2 Zn of the surface; counted from free MoO2Cl2's Cl bonded to Mo; its sort is unchecked against measurements", "r²SCAN": -2.92, "HSE06": -2.98, "PBEsol": -2.92}, {"member": "fluorinated wurtzite ZnO(10-10), with 11.9 F per nm²", "note": "2p3/2 of Cl, bonded to 3 Zn of the surface; counted from free MoO2Cl2's Cl bonded to Mo; its sort is unchecked against measurements", "r²SCAN": -0.57, "HSE06": -0.48, "PBEsol": -0.73}, {"member": "hydroxylated wurtzite ZnO(10-10), with 3.0 terminal OH, 3.0 bridging OH and 3.0 H₂O per nm²", "note": "2p3/2 of Cl, bonded to Zn of the surface; counted from free MoO2Cl2's Cl bonded to Mo; its sort is unchecked against measurements", "r²SCAN": -3.19, "HSE06": -3.18, "PBEsol": -3.26}], "agreement": {"margin": 0.1, "all methods": {"on_each_member's_sign": {"agree": 3, "disagree": 0}, "on_each_pair's_order": {"agree": 3, "disagree": 0}}, "HSE06 against r²SCAN": {"on_each_member's_sign": {"agree": 3, "disagree": 0}, "on_each_pair's_order": {"agree": 3, "disagree": 0}, "mean_difference": 0.0133, "mean_absolute_difference_as_percent_of_the_mean_size": 2.4, "mean_absolute_difference_in_changes_between_members_as_percent_of_their_mean_size": 5.7}, "PBEsol against r²SCAN": {"on_each_member's_sign": {"agree": 3, "disagree": 0}, "on_each_pair's_order": {"agree": 3, "disagree": 0}, "mean_difference": -0.0767, "mean_absolute_difference_as_percent_of_the_mean_size": 3.4, "mean_absolute_difference_in_changes_between_members_as_percent_of_their_mean_size": 6.1}}}, {"quantity": "O 1s binding energy from the clean face's vacuum level, in eV", "methods_and_checks": ["Plane-wave PAW DFT in VASP 6.6.1, as the difference of total energies with and without a core hole, corrected on a surface for the hole's periodic images. Each functional takes the same structure, which r²SCAN+rVV10 in our DFT code relaxed, mostly from a learned potential's proposal. Each element's binding energies are tied to one measured line, so the functionals' agreement on their size shows little, and it's their changes between members that test them. The runs have a frozen core, and on our test molecules r²SCAN's 2p shifts of Al, Si, P and S were on average 6 to 7% larger than all-electron PySCF's, by up to 0.6 eV, and some metals' were off by as large a share or more. A small shift whose initial- and final-state parts nearly cancel can be off by a larger one. A member with unlike atoms of an element gives the sort that its note names. Unless the quantity names an element, that atom can be of another element from one member to the next, as the one that binds comes first. Outside metals each face has its own zero, its vacuum level, so a change of binding energy between faces includes that of their potentials, and spectra wouldn't show it as it stands. Members can differ in their site and coverage, and their own records have the known errors."], "members": [{"member": "bare wurtzite ZnO(10-10)", "note": "1s of O in ClMoO2, bonded to Mo, and to Zn of the surface; its sort is unchecked against measurements", "r²SCAN": 535.55, "HSE06": 535.59, "PBEsol": 535.64}, {"member": "fluorinated wurtzite ZnO(10-10), with 11.9 F per nm²", "note": "1s of O in ClMoO2, bonded to Mo, and to Zn of the surface; its own record has a doubt; its sort is unchecked against measurements. Its energy was slow to settle, probably as electrons drifted into a level that the hole pulls down, so every functional's value may include some or all of that transfer.", "HSE06": 538.01, "PBEsol": 537.76}, {"member": "hydroxylated wurtzite ZnO(10-10), with 3.0 terminal OH, 3.0 bridging OH and 3.0 H₂O per nm²", "note": "1s of O in ClMoO2, bonded to Mo; its own record has a doubt; its sort is unchecked against measurements. Its energy was slow to settle, probably as electrons drifted into a level that the hole pulls down, so every functional's value may include some or all of that transfer.", "HSE06": 536.3, "PBEsol": 536.09}]}, {"quantity": "shift from free MoO2Cl2's O bonded to Mo, in eV", "methods_and_checks": ["Plane-wave PAW DFT in VASP 6.6.1, as the difference of total energies with and without a core hole, corrected on a surface for the hole's periodic images. Each functional takes the same structure, which r²SCAN+rVV10 in our DFT code relaxed, mostly from a learned potential's proposal. Each element's binding energies are tied to one measured line, so the functionals' agreement on their size shows little, and it's their changes between members that test them. The runs have a frozen core, and on our test molecules r²SCAN's 2p shifts of Al, Si, P and S were on average 6 to 7% larger than all-electron PySCF's, by up to 0.6 eV, and some metals' were off by as large a share or more. A small shift whose initial- and final-state parts nearly cancel can be off by a larger one. A member with unlike atoms of an element gives the sort that its note names. Unless the quantity names an element, that atom can be of another element from one member to the next, as the one that binds comes first. Outside metals each face has its own zero, its vacuum level, so a change of binding energy between faces includes that of their potentials, and spectra wouldn't show it as it stands. Members can differ in their site and coverage, and their own records have the known errors."], "members": [{"member": "bare wurtzite ZnO(10-10)", "note": "1s of O in ClMoO2, bonded to Mo, and to Zn of the surface; counted from free MoO2Cl2's O bonded to Mo; its sort is unchecked against measurements", "r²SCAN": -2.84, "HSE06": -2.86, "PBEsol": -2.82}, {"member": "fluorinated wurtzite ZnO(10-10), with 11.9 F per nm²", "note": "1s of O in ClMoO2, bonded to Mo, and to Zn of the surface; counted from free MoO2Cl2's O bonded to Mo; its own record has a doubt; its sort is unchecked against measurements. Its energy was slow to settle, probably as electrons drifted into a level that the hole pulls down, so every functional's value may include some or all of that transfer.", "HSE06": -0.43, "PBEsol": -0.7}, {"member": "hydroxylated wurtzite ZnO(10-10), with 3.0 terminal OH, 3.0 bridging OH and 3.0 H₂O per nm²", "note": "1s of O in ClMoO2, bonded to Mo; counted from free MoO2Cl2's O bonded to Mo; its own record has a doubt; its sort is unchecked against measurements. Its energy was slow to settle, probably as electrons drifted into a level that the hole pulls down, so every functional's value may include some or all of that transfer.", "r²SCAN": -2.28, "HSE06": -2.14, "PBEsol": -2.37}]}, {"quantity": "shift from the substrate's own line, of a surface atom that the species has changed, in eV", "methods_and_checks": ["Plane-wave PAW DFT in VASP 6.6.1, as the difference of total energies with and without a core hole, corrected on a surface for the hole's periodic images. Each functional takes the same structure, which r²SCAN+rVV10 in our DFT code relaxed, mostly from a learned potential's proposal. Each element's binding energies are tied to one measured line, so the functionals' agreement on their size shows little, and it's their changes between members that test them. The runs have a frozen core, and on our test molecules r²SCAN's 2p shifts of Al, Si, P and S were on average 6 to 7% larger than all-electron PySCF's, by up to 0.6 eV, and some metals' were off by as large a share or more. A small shift whose initial- and final-state parts nearly cancel can be off by a larger one. A member with unlike atoms of an element gives the sort that its note names. Unless the quantity names an element, that atom can be of another element from one member to the next, as the one that binds comes first. Outside metals each face has its own zero, its vacuum level, so a change of binding energy between faces includes that of their potentials, and spectra wouldn't show it as it stands. Members can differ in their site and coverage, and their own records have the known errors."], "members": [{"member": "bare wurtzite ZnO(10-10)", "note": "2p3/2 of surface Zn bonded to 3 O, and to O of the species; its sort is unchecked against measurements", "r²SCAN": 0.4, "HSE06": 0.42, "PBEsol": 0.4}, {"member": "fluorinated wurtzite ZnO(10-10), with 11.9 F per nm²", "note": "2p3/2 of surface Zn bonded to 2 O and 2 F, and to Cl of the species; its sort is unchecked against measurements", "r²SCAN": 0.77, "HSE06": 0.78, "PBEsol": 0.66}, {"member": "hydroxylated wurtzite ZnO(10-10), with 3.0 terminal OH, 3.0 bridging OH and 3.0 H₂O per nm²", "note": "2p3/2 of surface Zn bonded to 3 O, and to Cl of the species; its sort is unchecked against measurements", "r²SCAN": 0.58, "HSE06": 0.59}]}]}